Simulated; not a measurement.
{"formula": "Sr6CdSn(BO3)6", "space_group": "R-3", "property": "Bader charges", "method": {"name": "r²SCAN, with Bader's analysis of the density", "program": "our DFT code", "known_error": "In our tests on over 100 crystals, our DFT code's and VASP's mean charges of an element differed by 0.01 e in the median, and by about 0.3 e at most, in perchlorates, where our DFT code's match a calculation with all the electrons."}, "notes": ["Sites are numbered by element in the order of the structure's list, and are given only where an element's atoms differ by 0.05 e or more.", "A Bader charge is not an oxidation state: in a salt it's usually smaller, and in an alloy it also counts how the atoms share the space.", "Our own script averages the atoms' charges, and gives any maximum of the density on a bond between two like atoms of a non-metal or metalloid to those atoms.", "The values leave out spin–orbit coupling.", "The remaining notes are on the crystal's structure and ground state.", "The gap in r²SCAN is typically 20 to 30% too narrow, by our tests."], "structure": {"cell": {"a": 12.254, "c": 9.199}, "sites": [["Sr", "18f", 0.0324, 0.4661, 0.3078], ["Cd", "3a", 0, 0, 0], ["Sn", "3b", 0, 0, 0.5], ["B", "18f", 0.0573, 0.1916, 0.2392], ["O", "18f", 0.0105, 0.264, 0.1868], ["O", "18f", 0.0285, 0.8677, 0.1591], ["O", "18f", 0.0371, 0.1591, 0.3874]], "relaxed_in": "r²SCAN", "starting_structure": "a calculated one from the Materials Cloud three-dimensional crystals database, as copied in the data set Massive Atomic Diversity"}, "values": {"mean_charges_e": {"Sr": 1.66, "Cd": 1.37, "Sn": 2.61, "B": 2.4, "O": -1.57}, "charges_of_unlike_sites_e": {"O1": -1.61, "O2": -1.57, "O3": -1.54}, "mean_basin_volumes_Å3": {"Sr": 16.5, "Cd": 14.5, "Sn": 9.7, "B": 1.5, "O": 14.8}}, "ground_state": {"method": "r²SCAN", "program": "our DFT code", "energy_above_hull_meV_per_atom": 0, "magnetic_order": "none"}, "run_times": {"this_property": ["Our DFT code, r²SCAN single point with Bader charges (32 atoms, 100 k-points): 18 s on 16 vCPUs (AMD EPYC)."]}}